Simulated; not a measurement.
{"step": "IrCl(CO)3* → IrCl(CO)2* + CO*", "covered_by": "H*, 16 in the cell, or 10.2 a nm²", "face": "IrSi(011)", "about": "Part of a network of reactions for the thermal atomic layer deposition of IrSi on itself. The slab was cut from the crystal at rev-vdW-DF2's lattice (a = 5.556, b = 3.295, c = 6.265 Å), and is 7.4 Å thick, with its lowest 50% of atoms held and Si outermost. In rev-vdW-DF2 it had the lowest surface energy, by only 1 to 3%, of 38 endings of 9 low-index faces that aren't polar, each in its smallest cell, at chemical potentials midway between those of the film's equilibria with its two neighbouring solids. In rev-vdW-DF2's tests of this slab with Cl, CO and an adatom, a finer k-mesh than the energies' moved an energy of adsorption by up to 0.03 eV (1.6%), and more held layers by 0.07 eV (4.1%), where the percentages are of those energies' mean size.", "method": "Plane-wave PAW DFT in our DFT code. rev-vdW-DF2 made the structures and vibrations, from starts that learned potentials proposed, and r²SCAN+rVV10, optB88-vdW and RPBE are single points on those structures. optB88-vdW is close kin to rev-vdW-DF2, so their agreement shows little. RPBE has no dispersion, so it binds large fragments too weakly, to the slab and to each other. A star marks what is adsorbed. Energies are electronic, with no zero-point energy unless they say so. PET-MAD ran with D3 dispersion. The slab is Ir48Si48, with its lowest 48 atoms held, in a cell of 1.57 nm² by 25 Å, with a dipole correction. Its k-mesh is 2×2 shifted for structures and 2×2 shifted for energies, which are extrapolated from a Gaussian smearing of 0.2 eV. Each energy had a search for lower electronic states. rev-vdW-DF2's also tested for a magnet, and the other methods have spin only where it found one. In a bond or a structure the slab's atoms are marked (s) and the layer's (l), and z is from the slab's highest atom under the layer alone. Atoms count as bonded within 1.22 times the sum of their covalent radii plus 0.1 Å, and hollows of different stacking aren't told apart. Wavenumbers are with the slab held still, so by the reduced mass the stretch of a bond to one of its atoms is too low, by up to about half where that atom is much the lighter. The layer is held still too, so the stretch of a heavy atom's bond to one of its light atoms can be several times too low. The layer's copies are spectators, and whatever the equation names is added to them. Every structure has that same count, which stay whole on the slab but are arranged anew, and its energy is taken against the layer alone, as its own search arranged it, which needn't be the lowest way. What is added can squeeze the spectators into the rest of a small cell, which can cost more than on a wide face at this coverage. Only a metal atom that is added, bare or in a complex, may bond to spectators, and not if one of its ligands is their like. Any other bond to one counts as another species, and so as another step. Whether such a layer would form, or last at a process's temperature, isn't tested here. Each reactant and product is at its lowest found, in a cell of its own with the whole layer. But IrCl(CO)3* was sought by landing the free molecule, so a lower form may lie behind a barrier. A path may pass through such a form, and the values still count from the given one.", "the_layer_alone_in_rev-vdW-DF2": {"copies_by_their_bonds": {"H to 1 Si": 8, "H to 1 Ir": 8}}, "search": "The learned potential PET-MAD began 18 scans and 40 guesses with the bonds half made, tried tops in 64 further arrangements of the spectators, and refined the lowest. DFT tried 3 of its lowest paths, and a lower one may exist. Moves between sites, of the spectators too, are taken to be faster than the step.", "known_errors": ["Against 15 barriers of small molecules on Ru, Rh, Ir and NiAl, derived from measurements (three are those of functionals that match molecular beams, one of them RPBE), the mean absolute error was 0.41 eV (46% of the mean size) in rev-vdW-DF2, 0.50 (55%) in r²SCAN+rVV10, 0.35 (39%) in optB88-vdW and 0.16 (18%) in RPBE. On average rev-vdW-DF2 put the 7 from the gas 0.56 eV (77%) too low, the 5 splittings on the surface 0.29 eV (31%) too low and the 3 recombinations 0.28 eV (22%) too high. In rev-vdW-DF2, 29 differences between them of over 0.2 eV (0.87 on average) were 58% off, and 86% had the right sign. So rev-vdW-DF2 missed our pass mark (0.2 eV and 25%, with differences under 50% off and 85% right in sign). RPBE met it. Trends between faces are barely tested. No measured case had a halogen, a precursor or a large ligand, or was on Mo or a silicide.", "In all 26 whole reactions that were checked against tabulated enthalpies (of metal halides, carbonyls and RuO₄), all four methods put the way from the gaseous precursor to the film too far uphill, by a mean 1.6 to 1.9 eV a molecule (47% to 57% of the mean size). Their spread doesn't show this error, and how it's shared among the steps is unknown.", "That check is of clean faces. Among spectators only two values were checked, water's binding among O on Ru and CO's barrier to burning among O on Rh (with 0.44 of a layer, against the measured 0.5), and the mean absolute error was 0.18 eV (20% of the mean size) in rev-vdW-DF2, 0.33 (37%) in r²SCAN+rVV10, 0.18 (21%) in optB88-vdW and 0.27 (30%) in RPBE. These are too few for a pass.", "A lower arrangement may exist. A fragment that is no step's reactant has seldom had such a start.", "Of 161 random states and tops on covered faces, a search twice as long from another seed found one lower by over 0.1 eV for 29 (18%), by 1.12 eV at most, and only a higher one for 25. It found one for 1 of the 2 that had none.", "In 14 random cases with no spin in the narrower cells, VASP's r²SCAN+rVV10 gave the saddles' heights over their two ends within 0.008 eV of this program's on average (1.0% of their mean size), and 0.04 eV at worst."], "outcome": "The top is a saddle that was converged on DFT's forces, with a negative curvature along its mode. DFT relaxations from its two sides gave the structures before and after it. Those could stop at 0.05 eV/Å, so either may be a shelf and no true minimum.", "top_above_the_reactants_eV": {"covered": {"rev-vdW-DF2": 0.02, "r²SCAN+rVV10": 0.01, "optB88-vdW": 0.02, "RPBE": 0.0, "range": "0.02 eV, of values near zero (0.01 eV without RPBE)"}, "clean": {"rev-vdW-DF2": 0.05, "r²SCAN+rVV10": 0.02, "optB88-vdW": 0.06, "RPBE": 0.01}}, "top_above_the_free_molecule_eV": {"covered": {"rev-vdW-DF2": -2.11, "r²SCAN+rVV10": -2.49, "optB88-vdW": -1.87, "RPBE": -0.49, "range": "2.00 eV, 115% of their mean size (0.62 eV without RPBE)", "signs": "agree"}, "clean": {"rev-vdW-DF2": -2.91, "r²SCAN+rVV10": -3.42, "optB88-vdW": -2.82, "RPBE": -1.56}}, "rise_of_the_top_from_the_clean_face_eV": {"rev-vdW-DF2": 0.8, "r²SCAN+rVV10": 0.93, "optB88-vdW": 0.95, "RPBE": 1.07, "range": "0.27 eV, 29% of their mean size (0.15 eV without RPBE)", "signs": "agree"}, "entrance": "PET-MAD pressed the molecule through the layer onto the slab and lifted it off in several ways, and DFT relaxed only the highest point of the lowest one or two, with the height of its centre held and springs that keep its bonds from stretching far, which can raise it. A point whose layer then moved by over 0.8 Å is passed over, so the easiest way in may be lower. It lay 3.7 Å from the slab, and at -0.36 eV against the free molecule in rev-vdW-DF2. So no clear barrier over the gas was seen, but the potential may hide one further in.", "rates": {"about": "By transition-state theory, at kT/h over the highest in free energy of the top and the two sides, with no tunnelling, diffusion or count of equivalent paths. Where two fragments meet, a constant is per site, and is to be multiplied by both coverages. The adsorbate's atoms vibrate harmonically on a rigid slab, with imaginary modes and those under 50 cm⁻¹ raised to that, which understates the entropy of what is loosely bound. They leave out the layer's own vibrations and the entropy of its arrangements. The products apart have no energy here, so no rise to them is counted.", "°C": [200, 300, 400], "forward": {"rev-vdW-DF2_zero_point_change_to_the_top_eV": -0.01, "rev-vdW-DF2_prefactor_over_the_top_at_300_°C_per_s": "3.0e+12", "log10_rate_constant_per_s": {"rev-vdW-DF2": [12.3, 12.4, 12.4], "r²SCAN+rVV10": [12.5, 12.5, 12.5], "optB88-vdW": [12.3, 12.4, 12.4], "RPBE": [12.6, 12.6, 12.6], "range": [0.3, 0.2, 0.2], "range_without_RPBE": [0.2, 0.1, 0.1]}}, "from_the_gas": {"about": "Of an ideal gas that is trapped at every collision, and then either leaves or takes this step, on 15 sites a nm². It assumes a free way to where the path begins, which may be a ready hole in the layer, so the real chance may be orders of magnitude lower.", "collisions_per_site_and_s_at_10_Pa": [4600.0, 4200.0, 3800.0], "log10_chance_per_collision_if_the_way_in_is_free": {"rev-vdW-DF2": [0.0, 0.0, 0.0], "r²SCAN+rVV10": [0.0, 0.0, 0.0], "optB88-vdW": [0.0, 0.0, 0.0], "RPBE": [-1.1, -1.8, -2.3], "range": [1.1, 1.8, 2.3], "range_without_RPBE": [0.0, 0.0, 0.0]}}}, "in_rev-vdW-DF2": {"apart": {"IrCl(CO)3*": "Ir to 2 Ir and 1 Si; C to 1 Ir; Cl to 1 Si"}, "along_the_path": {"before": {"eV_against_the_top_on_the_structures_mesh": -0.02, "parting_Ir1–C4_Å": 2.24, "bonded": "Ir to 2 Ir and 1 Si; C to 1 Ir; Cl to 1 Si"}, "top": {"eV_against_the_top_on_the_structures_mesh": 0.0, "parting_Ir1–C4_Å": 2.47, "bonded": "Ir to 2 Ir and 2 Si; C to 1 Ir; Cl to 1 Si"}, "after": {"eV_against_the_top_on_the_structures_mesh": -0.29, "parting_Ir1–C4_Å": 3.36, "bonded": "Ir to 2 Ir and 2 Si; C to 2 Ir; Cl to 1 Si"}}, "at_the_top": {"bonds_to_the_slab_Å": {"Ir1–Si(s)": [2.3, 2.98], "Ir1–Ir(s)": [2.85, 2.87], "C4–Ir(s)": [1.9], "Cl8–Si(s)": [2.19]}, "own_bonds_Å": {"Ir1–C2": 1.89, "C2–O3": 1.15, "Ir1–C4": 2.47, "C4–O5": 1.17, "Ir1–C6": 1.88, "C6–O7": 1.15, "Ir1–Cl8": 2.66}, "bader_charge_e": -1.1, "bader_charges_e": {"Ir1": 0.02, "C2": 0.97, "O3": -1.09, "C4": 0.86, "O5": -1.09, "C6": 0.97, "O7": -1.09, "Cl8": -0.65}, "work_function_eV": {"the_layer_alone": 5.08, "with_it": 5.11}, "wavenumbers_cm-1": "70i 46 56 64 82 91 96 102 123 150 175 272 277 380 412 433 469 473 480 504 512 1884 1995 2029", "to_the_nearest_spectators_Å": ["O5–H(l) 2.66", "C6–H(l) 2.70", "O7–H(l) 2.72"], "structure_Å": "Ir1 0.00 0.00 1.74; C2 -1.25 -0.01 3.15; O3 -2.03 -0.15 3.99; C4 -1.21 2.10 1.24; O5 -1.55 2.80 2.11; C6 1.04 -1.48 2.24; O7 1.60 -2.39 2.67; Cl8 1.93 1.77 2.20; Ir(s) -0.78 1.57 -0.53; Ir(s) 1.22 -0.42 -0.81; Si(s) -1.09 -0.97 -0.04; Si(s) 1.64 1.82 0.03; H(l) -3.15 4.82 1.48; H(l) 0.00 -3.27 0.51; H(l) 3.61 -3.80 1.50"}}, "doubts": ["Some of these results are doubtful; see the notes after them."], "notes_on_the_results": {"doubts": ["In rev-vdW-DF2 3 of 5 starts of IrCl(CO)3* on the clean face didn't stay as they were. The lowest of those became IrCl(CO)2* + CO*, 0.33 eV below the given state, which may be short-lived.", "On PET-MAD 38 of 112 starts of IrCl(CO)3* on the clean face broke up, so it may split as it lands. Its state is only the lowest that stayed whole."]}, "run_times": ["a search for a fragment's layers with the learned potential PET-MAD (133 atoms): 2,887 s on 16 vCPUs (AMD EPYC).", "anneals by molecular dynamics, and relaxations with a learned potential, and not DFT (112 atoms): 94 s on one shared H100.", "relaxations with a learned potential, and not DFT (112 atoms): 1 s on one shared H100.", "rev-vdW-DF2 relaxation of a slab in our DFT code, 5 runs (112 atoms): 89 to 214 s each on 16 vCPUs (AMD EPYC, Intel Xeon).", "rev-vdW-DF2 single point on a slab in our DFT code, with a search for lower electronic states, 4 runs (112 to 120 atoms): 82 to 828 s each on 16 vCPUs (AMD EPYC, Intel Xeon).", "a search for a fragment's poses with the learned potential PET-MAD (104 atoms): 1,069 s on 16 vCPUs (AMD EPYC).", "a search for a step's saddles with the learned potential PET-MAD, 2 runs (104 to 120 atoms): 1,167 to 1,219 s each on 16 vCPUs (AMD EPYC, Intel Xeon).", "a search for a fragment's poses among spectators with the learned potential PET-MAD (120 atoms): 759 s on 16 vCPUs (AMD EPYC).", "rev-vdW-DF2 search for a saddle and its ends in our DFT code, with the learned potential PET-MAD choosing the steps (120 atoms): 1,154 s on 16 vCPUs (AMD EPYC).", "r²SCAN+rVV10 single point on a slab in our DFT code, with a search for lower electronic states, 2 runs (112 to 120 atoms): 144 to 445 s each on 16 vCPUs (AMD EPYC, Intel Xeon).", "optB88-vdW single point on a slab in our DFT code, with a search for lower electronic states, 2 runs (112 to 120 atoms): 67 to 68 s each on 16 vCPUs (Intel Xeon).", "RPBE single point on a slab in our DFT code, with a search for lower electronic states, 2 runs (112 to 120 atoms): 35 to 46 s each on 16 vCPUs (Intel Xeon).", "rev-vdW-DF2 force constants of an adsorbate by finite differences in our DFT code, 2 runs (120 atoms): 465 to 1,519 s each on 16 vCPUs (AMD EPYC, Intel Xeon)."]}